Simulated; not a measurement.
{"formula": "Ba3Sr4Au4", "space_group": "Immm", "property": "Bader charges", "method": {"name": "r²SCAN, with Bader's analysis of the density", "program": "our DFT code", "known_error": "In our tests on over 100 crystals, our DFT code's and VASP's mean charges of an element differed by 0.01 e in the median, and by about 0.3 e at most, in perchlorates, where our DFT code's match a calculation with all the electrons."}, "notes": ["Sites are numbered by element in the order of the structure's list, and are given only where an element's atoms differ by 0.05 e or more.", "A Bader charge is not an oxidation state: in a salt it's usually smaller, and in an alloy it also counts how the atoms share the space.", "Our own script averages the atoms' charges, and gives any maximum of the density on a bond between two like atoms of a non-metal or metalloid to those atoms.", "Electrons between the atoms, as in an electride, count as an atom's unless the density has a maximum there.", "The values leave out spin–orbit coupling."], "caution": "The crystal's structure or ground state is in some doubt; see the notes after the results.", "values": {"mean_charges_e": {"Ba": 1.08, "Sr": 1.11, "Au": -1.92}, "charges_of_unlike_sites_e": {"Ba1": 1.03, "Ba2": 1.11, "Au1": -1.61, "Au2": -2.22}, "mean_basin_volumes_Å3": {"Ba": 33.2, "Sr": 26.3, "Au": 49.4}}, "structure": {"cell": {"a": 4.425, "b": 9.831, "c": 18.51}, "sites": [["Ba", "2a", 0, 0, 0], ["Ba", "4j", 0.5, 0, 0.4013], ["Sr", "8l", 0, 0.3126, 0.3284], ["Au", "4h", 0, 0.2161, 0.5], ["Au", "4i", 0, 0, 0.254]], "relaxed_in": "r²SCAN", "starting_structure": "a calculated one from the Alexandria database"}, "ground_state": {"method": "r²SCAN", "program": "our DFT code", "energy_above_hull_meV_per_atom": 55, "magnetic_order": "none"}, "notes_on_the_results": {"notes": ["The remaining notes are on the crystal's structure and ground state.", "No moments are counted, by the atomic spheres and the net moment, but the run that gives the ground state's energy is spin-polarised, which the real crystal may not be. Its spin density's absolute value adds up to 0.06 μB per atom. Other results here may be for a state without spin."]}, "run_times": {"this_property": ["Our DFT code, r²SCAN single point with Bader charges, 2 runs (11 atoms, 225 k-points, spin-polarised): 58 to 95 s each on 16 vCPUs (AMD EPYC)."]}}